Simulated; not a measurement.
{"reaction": "[SnF4]2 → 2 SnF4", "what": "Splitting the dimer of tin tetrafluoride, in the gas", "about": "Each species is calculated as one uncharged molecule in vacuum, in its lowest form found, whatever its form in a real solid, liquid or vapour. Molecules are chosen to fill series, and some have never been made.", "series": ["Splitting the dimer of MF4, in the gas", "Splitting the dimer of SnZ4, in the gas"], "method": {"program": "The DFT code, in Gaussian basis sets, with all electrons and scalar relativity (X2C).", "structures": "Shapes, conformers and spins were searched with the learned potential OrbMol-v2. The lowest few of each spin were then relaxed in PBE0-D3(BJ), which also gave the harmonic vibrations. That used x2c-TZVPPall on C and H, and the energies' basis on other atoms.", "energies": "Single points on those structures, each with a search for lower electronic states, in x2c-TZVPPall (quadruple zeta from K on) with added diffuse functions, and with no counterpoise correction. Open shells are unrestricted, and so is a singlet where that lowers it. Each species has the spin that is lowest in ωB97M-V, which is the main method. ωB97M(2) is a double hybrid.", "CCSD(T)": "On restricted Hartree–Fock orbitals, in x2c-TZVPPall, plus MP2's change on going to x2c-QZVPPall with added diffuse functions. Hf to Hg instead have cc-pwCVTZ-PP and cc-pwCVQZ-PP, with core potentials. The valence is correlated, with any shells just under it, and the rest is frozen. It isn't extrapolated to a complete basis.", "thermal_terms": "An ideal gas at 1 bar, of rigid rotors with PBE0-D3(BJ)'s unscaled harmonic vibrations. The entropy of modes under about 100 cm⁻¹ is damped by Grimme's formula. Only one conformer counts, so entropies and free energies of floppy molecules are rough. All the methods share these terms, and the spin–orbit shift.", "charges_and_bond_orders": "Intrinsic charges and spin populations come from the DFT code's own form of intrinsic atomic orbitals, and bond orders are Wiberg–Mayer indices in similar orbitals.", "spin_orbit_coupling": "Its shift is that of self-consistent two-component PBE0, in a triple-zeta basis with spin–orbit core potentials on heavy atoms. A light degenerate radical has its first-order lowering instead, and a free F, Cl or Br atom has its hydride's shift plus that lowering (an atom's from the DFT code's built-in PBE atom)."}, "check_against_measurements": "On 20 measured enthalpies of splitting dimers (halides of Li, Na, K, Al, Ga, In, Sn and Fe, and Al2Me6), ωB97M-V is off by a mean of 5 kJ/mol (3.1%), and passes the marks that were set beforehand. Its changes between like molecules are 14% off, and 28 of the 28 clear ones have the right sign. The other methods' mean errors are PBE0-D3(BJ) 3.7%, r²SCAN-D4 3.7%, ωB97M(2) 2.9%, CCSD(T) 1.5% on 12. CCSD(T)'s leaves out 2 cases with a free Cu atom or opposed spins, withheld by a rule made after this check showed that such values can be far off.", "check_of_the_search": "Of 139 random reactions that were searched again, with 2.5 times the effort and other random starts, 0 of 263 species and 2 of 32 saddles came out over 4 kJ/mol lower. The largest fall in a barrier was 41 kJ/mol (13%). The reaction enthalpies moved by a mean of 0.1 kJ/mol (0.04%). That leaves out 1 whose repeat hadn't ended.", "products_less_reactants": {"enthalpy_at_298_K_kJ_per_mol": {"ωB97M-V": 75.1, "PBE0-D3(BJ)": 64.3, "r²SCAN-D4": 84.2, "ωB97M(2)": 71.4, "CCSD(T)": 70.9}, "agreement": "The 5 values agree on its sign. They span 20 kJ/mol, or 27% of ωB97M-V's.", "its_parts_kJ_per_mol": {"ωB97M-V electronic energy": 80.2, "spin–orbit shift": -0.2, "PBE0-D3(BJ) zero-point energy": -4.2, "heating to 298 K": -0.7}, "PBE0-D3(BJ)_entropy_at_298_K_J_per_mol_K": 153, "ωB97M-V_Gibbs_energy_at_1_bar_kJ_per_mol": {"298 K": 29, "500 K": -4, "700 K": -38}, "D3(BJ)_dispersion's_part_of_PBE0's_value_kJ_per_mol": 9.4}, "ceilings_on_the_rate": {"method": "A rough ceiling, as no path was searched: the equilibrium constant, times the rate at which the two products would rejoin if every collision of hard spheres 5 Å across did so, and at most kT/h. A barrier to rejoining, a change of spin or the need to line up makes the real rate lower, perhaps by powers of ten. It's the forward rate alone, in the high-pressure limit, so a small molecule at a reactor's pressure can be far slower, and a surface far faster. The rates aren't checked against measurements, and an error of 10 kJ/mol changes one 8-fold at 300 °C. The methods share their entropies, whose error can be tenfold too, and isn't in the spread.", "200 °C": {"log10_of_the_rate_per_s": {"ωB97M-V": 9.3, "PBE0-D3(BJ)": 10.5, "r²SCAN-D4": 8.3, "ωB97M(2)": 9.7, "CCSD(T)": 9.7}, "spread_across_methods_in_powers_of_ten": 2.2, "in_ωB97M-V": {"set_by": "the products' parting", "ΔH_kJ_per_mol": 72, "log10_of_the_prefactor_of_exp(−ΔH/RT)_per_s": 17.3}}, "300 °C": {"log10_of_the_rate_per_s": {"ωB97M-V": 10.8, "PBE0-D3(BJ)": 11.7, "r²SCAN-D4": 9.9, "ωB97M(2)": 11.1, "CCSD(T)": 11.1}, "spread_across_methods_in_powers_of_ten": 1.8, "in_ωB97M-V": {"set_by": "the products' parting", "ΔH_kJ_per_mol": 71, "log10_of_the_prefactor_of_exp(−ΔH/RT)_per_s": 17.2}}, "400 °C": {"log10_of_the_rate_per_s": {"ωB97M-V": 11.8, "PBE0-D3(BJ)": 12.6, "r²SCAN-D4": 11.1, "ωB97M(2)": 12.1, "CCSD(T)": 12.1}, "spread_across_methods_in_powers_of_ten": 1.5, "in_ωB97M-V": {"set_by": "the products' parting", "ΔH_kJ_per_mol": 69, "log10_of_the_prefactor_of_exp(−ΔH/RT)_per_s": 17.2}}}, "species": [{"species": "[SnF4]2", "name": "tin tetrafluoride dimer", "formula": "F8Sn2", "spin": "singlet", "starts_relaxed": {"by the learned potential": 40, "by DFT, until clearly higher": 2}, "in_PBE0-D3(BJ)": {"bonds_to_the_centre": [{"ligand": "F", "count": 2, "binds": "bridging", "distances_Å": {"Sn–F": [2.007, 2.155]}, "sum_of_those_bonds'_orders": 0.7, "ligand's_intrinsic_charge_e": -0.53}, {"ligand": "F", "count": 6, "distances_Å": {"Sn–F": 1.876}, "bond_order": 0.66, "relaxed_force_constant_N_per_m": 444, "ligand's_intrinsic_charge_e": -0.56}], "angles_degrees": {"F–Sn–F": [70, 85, 92, 103, 115, 121, 162]}, "distance_between_the_centres_Å": 3.407, "bond_order_between_the_centres": 0.0, "centre's_charge_e": {"intrinsic": 2.21, "Bader": 2.76}, "dipole_moment_D": 0.01, "highest_filled_level_eV": -12.26, "orbital_gap_eV": 8.09, "zero_point_energy_kJ_per_mol": 46.5, "entropy_at_298_K_J_per_mol_K": 496, "strongest_harmonic_infrared_bands_[cm⁻¹,km/mol]": [[197, 120], [344, 84], [518, 237], [675, 170], [701, 180]], "atoms_Å": "Sn 0.000 0.000 0.000; F -1.088 1.396 -0.948; F 1.734 -0.259 -0.668; F -0.976 -1.393 -0.805; F -0.386 -0.211 1.823; Sn -0.400 3.361 -0.392; F 0.692 1.965 0.550; F -2.130 3.611 0.289; F 0.578 4.753 0.410; F -0.028 3.582 -2.217"}}, {"species": "SnF4", "name": "tin tetrafluoride", "formula": "F4Sn", "spin": "singlet", "starts_relaxed": {"by the learned potential": 16, "by DFT, until clearly higher": 3}, "in_PBE0-D3(BJ)": {"bonds_to_the_centre": [{"ligand": "F", "count": 4, "distances_Å": {"Sn–F": 1.878}, "bond_order": 0.66, "relaxed_force_constant_N_per_m": 445, "ligand's_intrinsic_charge_e": -0.56}], "angles_degrees": {"F–Sn–F": [109, 110]}, "centre's_charge_e": {"intrinsic": 2.25, "Bader": 2.73}, "dipole_moment_D": 0.01, "highest_filled_level_eV": -12.44, "orbital_gap_eV": 8.8, "zero_point_energy_kJ_per_mol": 21.2, "entropy_at_298_K_J_per_mol_K": 325, "strongest_harmonic_infrared_bands_[cm⁻¹,km/mol]": [[183, 129], [686, 277]], "atoms_Å": "Sn 0.000 0.000 0.000; F -1.340 -0.125 -1.311; F -0.674 0.909 1.499; F 1.472 0.939 -0.695; F 0.541 -1.726 0.506"}}], "notes_on_the_results": {"remarks": ["The dimer is bridged by 2 F."]}, "run_times": ["search over shapes, conformers and spins, with the learned potential OrbMol-v2, 2 runs (5 to 10 atoms): 16 to 91 s each on 4 vCPUs (AMD EPYC).", "PBE0-D3(BJ) relaxations and vibrations, in the DFT code (10 atoms): 837 s on 8 vCPUs (AMD EPYC).", "single points in four functionals, with PBE0's charges and bond orders, in the DFT code (10 atoms): 113 s on 8 vCPUs (AMD EPYC).", "PBE0-D3(BJ) relaxations and vibrations, in the DFT code (5 atoms): 173 s on 4 vCPUs (AMD EPYC).", "single points in four functionals, with PBE0's charges and bond orders, in the DFT code (5 atoms): 57 s on 4 vCPUs (AMD EPYC).", "PBE0 single points without and with spin–orbit coupling, in the DFT code, 2 runs (5 to 10 atoms): 9 to 26 s each on 4 vCPUs (AMD EPYC).", "CCSD(T) in a triple-zeta basis, and MP2 in a quadruple-zeta one, in the DFT code (10 atoms): 498 s on 16 vCPUs (AMD EPYC).", "CCSD(T) in a triple-zeta basis, and MP2 in a quadruple-zeta one, in the DFT code (5 atoms): 23 s on 8 vCPUs (AMD EPYC)."]}